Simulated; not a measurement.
{"formula": "BiCoPaO5", "space_group": "C2/c", "property": "effective masses", "method": {"name": "r²SCAN+U without spin–orbit coupling or phonons, as the bare bands' conductivity masses, averaged over each edge's carriers at 300 K", "program": "The DFT code and BoltzTraP2 26.3.1"}, "notes": ["A carrier's mass is the harmonic mean over directions.", "The distance to the next band is the least at one k-point, among the states within 0.1 eV of the edge.", "The moments are held in their order, which a real crystal may have lost at 300 K. Another order, even of nearly the same energy, can halve or double a heavy mass.", "Values are capped at 50 mₑ. A heavier mass is only rough, and the interpolation's noise can make it far too light.", "These masses can depend strongly on the U, and with the same U two codes differed by a quarter in one of our tests. Real carriers in such a crystal may hop as small polarons, which are left out.", "In reality an actinide's 5f bands are much changed by spin–orbit coupling and by correlation, which are left out, so the figures for any edge that is made of them are only a rough guide.", "The remaining notes are on the crystal's structure and ground state.", "Few compounds of Pa have been made, so a missing competing phase is likelier than usual.", "In our tests on oxides, the gap in r²SCAN with a U missed measured ones by 0.5 eV on average, and was about as often too wide as too narrow.", "With spin–orbit coupling a gap in r²SCAN+U is usually too narrow, so it needn't be nearer the real one than the gap without.", "r²SCAN+U can choose the wrong magnetic order, or give one to a crystal that really has none."], "caution": "Some of these results are doubtful; see the notes after them.", "values": {"electron_mass_mₑ": 2.3, "electron_masses_by_direction_mₑ": {"at 11° from [101]": 1.3, "along b": 3.0, "at 4° from [10−1]": 6.6}, "electron_density_of_states_mass_mₑ": 3.8, "effective_density_of_conduction_states_at_300_K_per_cm3": 1.9e+20, "distance_to_the_next_conduction_band_of_its_spin_eV": 0.1, "hole_mass_mₑ": 15, "hole_masses_by_direction_mₑ": {"along b": 11, "along c": 12, "normal to the bc plane": "over 50"}, "hole_density_of_states_mass_mₑ": 11, "effective_density_of_valence_states_at_300_K_per_cm3": 9e+20, "distance_to_the_next_valence_band_of_its_spin_eV": 0.0}, "structure": {"cell": {"a": 6.903, "b": 9.861, "c": 7.783, "beta": 111.52}, "sites": [["Bi", "4e", 0, 0.3682, 0.25], ["Co", "4e", 0, 0.6892, 0.25], ["Pa", "4a", 0, 0, 0], ["O", "4e", 0, 0.0968, 0.25], ["O", "8f", 0.1365, 0.1819, 0.6449], ["O", "8f", 0.1611, 0.4528, 0.9241]], "relaxed_in": "r²SCAN+U (U = 2.3 eV on Co)", "starting_structure": "a calculated one from the Alexandria database"}, "ground_state": {"method": "r²SCAN+U", "program": "dft", "energy_above_hull_meV_per_atom": 164, "magnetic_order": "antiferromagnetic"}, "notes_on_the_results": {"notes": ["Holes: 10.8 mₑ along b, 11.6 along c and 65 normal to the bc plane, with a harmonic mean of 15.5. Their density-of-states mass, with all bands and valleys, is 10.9 mₑ. At the edge's own wavevector, the next band of its spin lies 0.13 eV lower. Among the states within 0.1 eV of the edge, that vertical distance falls to zero.", "The magnetic cell is twice as large as the crystal's primitive cell. That folds the bands, so the next band can be the same one, brought from another wavevector.", "The remaining notes are on the crystal's structure and ground state.", "The ground state's band edges weren't searched for again with spin–orbit coupling, so its gap with that may be too wide."], "on_the_method": {"known_error": "We have no test on magnets or on bands as narrow as its holes', whose masses depend strongly on the functional and the U, and whose real carriers often hop as small polarons."}}, "run_times": {"this_property": ["r²SCAN+U single point with band energies, 9 runs (32 atoms, 80 k-points, spin-polarised): from 67 s (bands at 1 k-point) to 13 min (bands at 160 k-points) on 16 vCPUs (Intel Xeon), summing to 41 min.", "BoltzTraP2, band interpolation and Boltzmann transport (32 atoms, 18 bands, 647 irreducible k-points): 29 s on 4 vCPUs (AMD EPYC).", "Together these used 11 vCPU-hours."]}}